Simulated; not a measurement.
{"formula": "NaLi2HfF8", "space_group": "I-4", "property": "magnetic ground state among collinear orders", "method": {"name": "r²SCAN", "program": "dft", "known_error": "On oxides and halides that come out as metals without a U in our tests, it told rightly whether a magnet has a net moment or is an antiferromagnet in 25 of 44, and gave moments to 32 of 38 that have no magnetic order. Its competing phases and elements may have used any of our builds. Put on one zero, their energies agreed within 0.13 meV per atom in nine of ten, but about one magnetic run in fifty ended in another state."}, "notes": ["The moments are spins alone, and a site's is that within a sphere whose radius is about 0.4 of its atom's shortest bond.", "A label such as F1 counts that element's sites, in the structure's order.", "The values with spin–orbit coupling rest on a further run, with no atom moved and the spins started along c. All the others leave it out.", "r²SCAN can give a metal moments that are too large, or that the real one lacks, and can choose the wrong order."], "caution": "Some of these results are doubtful; see the notes after them.", "values": {"magnetic_order": "ferromagnetic", "kind_of_order_is_decided_in_this_method": false, "net_moment_μB_per_formula_unit": 1.0, "magnetisation_T": 0.085, "site_moments_μB": {"F1": 0.16, "F2": 0.08}, "spin_polarisation_at_fermi_level_percent": -100, "whole_band_gap_of_the_insulating_spin_eV": 8.35, "with_spin_orbit": {"sizes_of_spin_moments_μB": {"F": 0.12}, "net_spin_moment_μB_per_formula_unit": 1.0}, "without_it_on_the_same_k_points": {"sizes_of_spin_moments_μB": {"F": 0.12}, "net_spin_moment_μB_per_formula_unit": 1.0}, "list_of_orders": [{"order": "parallel spins", "energy_meV_per_magnetic_atom": 0}, {"order": "spins opposed in all of the F1–F1 pairs at 2.95 Å", "energy_meV_per_magnetic_atom": 4.5}, {"order": "no moments", "energy_meV_per_magnetic_atom": 16.2}]}, "structure": {"cell": {"a": 5.147, "c": 10.354}, "sites": [["Na", "2a", 0, 0, 0], ["Li", "2b", 0, 0, 0.5], ["Li", "2c", 0, 0.5, 0.25], ["Hf", "2d", 0, 0.5, 0.75], ["F", "8g", 0.1369, 0.2951, 0.5849], ["F", "8g", 0.1873, 0.7848, 0.1872]], "relaxed_in": "r²SCAN", "starting_structure": "a calculated one from the Alexandria database"}, "ground_state": {"method": "r²SCAN", "program": "dft", "energy_above_hull_meV_per_atom": 58}, "notes_on_the_results": {"notes": ["By their coarse meshes of k-points, the list's energies can be several meV off.", "The polarisation is averaged over about 0.1 eV, and is negative since it favours the minority spin.", "The magnetic order is undecided, since a rougher run with opposed spins, which are slight within the atomic spheres, ended near or below parallel spins and wasn't followed up. The values are for the lowest of the other states.", "No state is clearly lower than this one, of those found from eight collinear starts. The list's distances and energies, per F, are from rougher runs with fewer k-points, on the structure relaxed from parallel spins. With the two compared states relaxed and with the full k-points, the best other state lies 4.2 meV per F higher. One rougher run, whose opposed spins are slight within the atomic spheres, ended 3.2 meV per F above parallel spins, and isn't counted among the other states. So parallel spins may lead by less or not at all.", "The ground state's Fermi level lies about 0.1 eV below a gap of about 7.8 eV, with 1 hole between them for every 12 atoms. It is a half-metal, with its gap in the majority spin. The crystal's carriers and moments are those of holes in its anions' p bands. A functional without exact exchange spreads such holes too far, and so can a hybrid on the same symmetric structure. A real crystal would probably trap them, on single anions or in bonds between two, and not be a magnetic metal."]}}